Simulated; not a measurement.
{"formula": "SrGeF6", "space_group": "R-3", "property": "Seebeck coefficient against doping and temperature", "of": {"carriers": "electrons"}, "method": {"name": "Boltzmann equation at a constant relaxation time, on HSE06's bands with spin–orbit coupling, as our own script fitted them to its levels and r²SCAN's", "program": "The DFT code and BoltzTraP2 26.3.1", "known_error": "In our only tests with gaps over 1 eV in r²SCAN, on three oxides and TiCoSb, whose gaps reach 2.2 eV, it fell short of all 14 measured coefficients, typically by a third."}, "notes": ["BoltzTraP2 interpolated the bands from 91 k-points that symmetry leaves distinct, and misses further points near the edges by about 1 meV.", "Each mass is that of one parabolic band with as many electrons and the same conductivity or Seebeck coefficient.", "The values without an axis are for grains of all orientations side by side.", "While one sign of carrier conducts, the coefficient depends on how the relaxation time changes with energy, and not on its length. The second set of values has scattering in proportion to the density of states, which in doped crystals missed measurements by more, nearly always falling short, and sometimes had the wrong sign.", "The highest power factor is sought among the dopings of 10¹⁷ to 10²¹ per cm³ that give the coefficient the carriers' own sign, and leave the Fermi level within 0.5 eV of the gap.", "Doping only moves the Fermi level in the static crystal's bands, which is crude at 10²¹ per cm³. Phonon drag and polarons are left out, and whether the crystal can be so doped or so heated isn't calculated.", "The remaining notes are on the crystal's structure and ground state.", "The gap of a halide in r²SCAN is typically 25 to 35% too narrow, by our tests."], "caution": "Some of these results are doubtful; see the notes after them.", "structure": {"cell": {"a": 5.307, "c": 14.743}, "sites": [["Sr", "3a", 0, 0, 0], ["Ge", "3b", 0, 0, 0.5], ["F", "18f", -0.0139, 0.2689, 0.571]], "relaxed_in": "r²SCAN", "starting_structure": "a calculated one, made by putting other elements into a structure from the Materials Project or the Crystallography Open Database and relaxing it with the learned potential PET-OMat"}, "values": {"net_doping_per_cm3": [1e+18, 1e+19, 1e+20, 1e+21], "seebeck_coefficient_microvolt_per_K": {"300 K": [-430, -237, -82, null], "600 K": [-520, -324, -144, null], "900 K": [-573, -376, -188, null]}, "seebeck_coefficient_with_scattering_by_density_of_states_microvolt_per_K": {"300 K": [-380, -192, -55, null], "600 K": [-471, -276, -105, null], "900 K": [-523, -327, -144, null]}, "seebeck_coefficient_by_axis_microvolt_per_K": {"a": {"300 K": [-430, -237, -82, null], "600 K": [-520, -324, -144, null], "900 K": [-573, -376, -188, null]}, "c": {"300 K": [-430, -237, -82, null], "600 K": [-520, -324, -144, null], "900 K": [-573, -376, -188, null]}}, "conductivity_over_relaxation_time_1e18_per_ohm_m_s": {"300 K": [0.045, 0.45, 4.4, null], "600 K": [0.044, 0.44, 4.3, null], "900 K": [0.043, 0.43, 4.2, null]}, "conductivity_over_relaxation_time_by_axis_1e18_per_ohm_m_s": {"a": {"300 K": [0.045, 0.45, 4.4, null], "600 K": [0.044, 0.44, 4.3, null], "900 K": [0.043, 0.43, 4.2, null]}, "c": {"300 K": [0.046, 0.46, 4.5, null], "600 K": [0.045, 0.45, 4.4, null], "900 K": [0.044, 0.44, 4.3, null]}}, "fermi_level_above_the_conduction_band_bottom_eV": {"300 K": [-0.06, 0.0, 0.12, null], "600 K": [-0.18, -0.06, 0.1, null], "900 K": [-0.32, -0.14, 0.07, null]}, "conductivity_mass_in_electron_masses": {"300 K": [0.62, 0.62, 0.64, null], "600 K": [0.64, 0.64, 0.65, null], "900 K": [0.65, 0.65, 0.67, null]}, "seebeck_mass_in_electron_masses": {"300 K": [0.61, 0.61, 0.62, null], "600 K": [0.61, 0.61, 0.62, null], "900 K": [0.62, 0.62, 0.62, null]}, "highest_power_factor_over_relaxation_time_1e10_W_per_m_K2_s": {"300 K": 3.2, "600 K": 9.0, "900 K": 16}, "doping_at_that_power_factor_per_cm3": {"300 K": 4e+19, "600 K": 1e+20, "900 K": 2e+20}, "seebeck_coefficient_at_that_power_factor_microvolt_per_K": {"300 K": -130, "600 K": -136, "900 K": -137}, "gap_of_these_bands_eV": 8.78}, "ground_state": {"method": "r²SCAN", "program": "dft", "energy_above_hull_meV_per_atom": 23, "magnetic_order": "none"}, "notes_on_the_results": {"notes": ["The bands are r²SCAN's, corrected by a fit to HSE06's own levels at 55 k-points. Near the edges the fit misses a point that is left out of it by about 2 meV, on average.", "The bands have a gap of 8.78 eV, against a gap of 7.31 eV in r²SCAN with spin–orbit coupling.", "Within 0.3 eV of their bottom, the conduction bands have minima at Γ (one valley).", "A null Seebeck coefficient at one doping is where the Fermi level would lie over 0.5 eV beyond the gap, which wasn't calculated.", "The remaining notes are on the crystal's structure and ground state.", "The crystal lies 23 meV per atom above another structure of this formula, one built by analogy with a form of BaGeF₆, in space group R-3m."]}, "run_times": {"this_property": ["r²SCAN+SOC single point with band energies, 2 runs (8 atoms, 98 k-points): 10 s (bands at 68 k-points) and 11 s (bands at 60 k-points) on 16 vCPUs (AMD EPYC).", "r²SCAN+SOC single point with band energies, 2 runs (8 atoms, 98 k-points): 12 s (bands at 3 k-points) and 15 s (bands at 10 k-points) on 4 vCPUs (AMD EPYC).", "Gaussian-process model of a hybrid's correction to the bands, 3 runs: 1 to 2 s each on 4 vCPUs (AMD EPYC), summing to 5 s.", "HSE06+SOC single point with band energies, 2 runs (8 atoms, 50 k-points, light settings): 59 s (bands at 20 k-points) and 68 s (bands at 25 k-points) on 16 vCPUs (AMD EPYC).", "BoltzTraP2, band interpolation and Boltzmann transport (8 atoms, 12 bands, 91 irreducible k-points): 9 s on 4 vCPUs (AMD EPYC).", "BoltzTraP2, band interpolation and search for valleys (8 atoms, 12 bands, 91 irreducible k-points): 5 s on 4 vCPUs (AMD EPYC).", "Together these used 43 vCPU-minutes."]}}